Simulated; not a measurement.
{"formula": "Tl2Hg3Te4", "space_group": "C2/c", "property": "relaxed structure and ground state", "method": {"name": "PBE", "program": "VASP 6.6.1", "in_general": "The crystal is relaxed with density functional theory in VASP, a plane-wave PAW code, using PBE, a GGA functional, with spin. DFT starts from a learned potential's guess (PET-MAD or PET-OMat) where that lies near the starting structure, and from the starting structure too where the guess goes far. A few collinear magnetic orders are tried wherever a moment survives, and the relaxation keeps the starting symmetry unless such an order lowers it. All this is at 0 K, for perfectly ordered crystals, without zero-point energy, spin–orbit coupling, a Hubbard U or long-range dispersion forces. VASP gives the energies, forces and stresses, and our own optimiser moves the atoms and the cell, with the stress corrected for the finite cutoff.", "caveats": ["Spin–orbit coupling, which is left out, may narrow or close this gap. In our tests on 202 insulators with thallium, pooled over methods from PBE and r²SCAN to hybrids and G₀W₀, it took 0.15 eV off the gap in the median, and up to 1.0."]}, "structure": {"cell": {"a": 13.269, "b": 7.437, "c": 14.579, "beta": 117.37}, "sites": [["Tl", "8f", 0.173, 0.0904, 0.0533], ["Hg", "4e", 0, 0.1368, 0.25], ["Hg", "8f", 0.0558, 0.3775, 0.6476], ["Te", "8f", 0.1002, 0.3571, 0.4339], ["Te", "8f", 0.1813, 0.0964, 0.7604]], "relaxed_in": "PBE", "starting_structure": "a measured one from the Crystallography Open Database", "before_relaxation": {"space_group": "C2/c", "cell": {"a": 12.648, "b": 7.357, "c": 13.701, "beta": 117.48}, "sites": [["Tl", "8f", 0.1516, 0.0912, 0.0383], ["Hg", "4e", 0, 0.1381, 0.25], ["Hg", "8f", 0.0692, 0.3858, 0.6519], ["Te", "8f", 0.1053, 0.3702, 0.4337], ["Te", "8f", 0.185, 0.0987, 0.7702]]}}, "values": {"volume_Å3_per_atom": 35.49, "density_g_per_cm3": 7.91, "formation_energy_eV_per_atom": -0.2, "band_gap_eV": 0.77, "least_direct_gap_eV": 0.77, "magnetic_order": "none"}, "measured": ["Measured at an unlisted temperature: a = 12.648 Å, b = 7.357 Å, c = 13.701 Å and β = 117.48° (Johnsen et al., Chemistry of Materials, 2011; COD 4000819). The relaxed volume is 13.0% larger. In the measured cell, the relaxed fractional coordinates put every atom within 0.26 Å of its measured place."], "notes_on_the_results": {"notes": ["Relaxed Tl₂Hg₃Te₄: space group C2/c, 18 atoms in the primitive cell, 35.49 Å³ per atom, 7.91 g/cm³", "Neighbours: Tl has 4 Te at 3.28 to 3.67 Å [TlTe₄, all to one side, with angles of 66 to 157°; 2 more Te at 4.21 to 4.32 Å]. Hg1 has 4 Te (2 at 2.89 and 2 at 2.91 Å) [HgTe₄ tetrahedron, angles 106 to 114°]. Hg2 has 4 Te (2 at 2.71, 1 at 3.43 and 1 at 3.51 Å, the nearest two 164° apart) [HgTe₄, with angles of 79 to 164°]. Te1 has 3 Hg (1 at 2.71, 1 at 2.89 and 1 at 3.43 Å, the nearest two 94° apart) and 2 Tl at 3.40 and 3.67 Å. Te2 has 3 Hg (1 at 2.71, 1 at 2.91 and 1 at 3.51 Å, the nearest two 100° apart) and 2 Tl at 3.28 and 3.42 Å. The shortest Tl–Hg distance is 3.76 Å, Tl–Tl 3.89 Å and Hg–Hg 3.90 Å.", "DFT ends in this structure both from the starting structure and from a learned potential's guess.", "Formation energy: −0.200 eV per atom, from hcp Tl (space group P6_3/mmc), simple cubic Hg (space group Pm-3m, not its usual form) and trigonal Te (space group P3_121).", "Magnetism: no moments survive from a start with parallel spins.", "Band gap (PBE): 0.77 eV, direct, at Γ. Spin–orbit coupling, which is left out, may narrow or close this gap. In our tests on 202 insulators with thallium, pooled over methods from PBE and r²SCAN to hybrids and G₀W₀, it took 0.15 eV off the gap in the median, and up to 1.0."]}, "run_times": {"this_calculation": ["VASP, PBE single point, 4 runs (18 atoms): from 92 s (15 k-points, spin-polarised, light settings) to 2.7 min (32 k-points) on 32 vCPUs, summing to 7.8 min.", "The learned potential PET-OMat, finite-difference Hessian to precondition DFT's relaxation, 4 runs (18 atoms): 10 to 12 s each on 4 vCPUs (AMD EPYC), summing to 45 s.", "VASP, PBE relaxation, 4 runs (18 atoms): from 4.8 min (15 k-points, 3 steps) to 13 min (15 k-points, 8 steps) on 32 vCPUs (AMD EPYC), summing to 32 min.", "VASP, PBE single point with band energies (18 atoms, 32 k-points, bands at 82 k-points): 8.0 min on 32 vCPUs (AMD EPYC).", "Together these used 26 vCPU-hours."]}}